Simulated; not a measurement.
{"material": "amorphous SiO₂/largely crystalline HfO₂ with an oxide layer of Tc, at 10.9×10¹⁴ cations/cm²", "family": "thinner and thicker dipole layers between amorphous silica and largely crystalline hafnia", "design": {"dopant": "Tc", "codopant": null, "share": 50, "cations": 12}, "added_cations_1e14_per_cm2": {"Tc": 10.88}, "method": "Learned potentials made this structure. NEP89 quenched the two films, and PET-MAD relaxed them, and then, with every mass set to 25 u, melted the middle of the stack at 5000 K, held it at 3200 K for 4.5 ps, cooled it to 1400 K in 9 ps and then to 100 K, and relaxed it. r²SCAN at 500 eV (PAW, Γ point, dipole correction) then relaxed it for up to 12 steps, towards 0.12 eV/Å. Atoms tagged 0 stayed where the potentials put them, and those tagged 2 moved as one body. The undoped stacks' and crystalline oxides' values were calculated beforehand in the DFT code, with the same PAW files. A threshold shift is the vacuum step of a blank, which is the same stack with a layer of HfO₂, less this stack's. In trials with Tc alone, at eight cations a cell, no chain of bonds joined the silica to the hafnia in 8 of 11 cells. The shift of such a cell is that of two separate faces with the oxide between them, and not of a bonded gate stack. The blank's layer has as many cations as this one. What HSE06 adds to the blank is taken from a blank with eight. No cell was tested for whether bonds still join the silica to the hafnia.", "check_against_measurements": "At this dose the method failed its check. With La, Al and Y, mean shifts from the blank were 0.37 V off, where predicting no shift gives 0.29, though the three came out in the measured order. From the stack with no layer, which wasn't the check's zero, they were 0.20 V off. The measured values were interpolated or scaled from other doses, and the other elements and quantities are unchecked at this one. No measured shift was compared for Tc.", "limits": "There is no silicon channel, gate metal or fixed charge, and the layer was put at the interface by hand. The potentials have no explicit long-range electrostatics. PET-MAD's energies favour large dipoles more than r²SCAN's do, so it probably exaggerates differences between layers. The slab's free faces can set its gap. The melt's height is fixed by an assumed volume for each oxide, which the added thickness mostly repeats.", "note": "This is one small glass. Its step scatters from glass to glass by 0.6 to 1.2 V, depending on the layer, so only the mean of many is a prediction. A state's shares are as the DFT code divides it among the atoms, and another division would give other shares.", "zero_of_the_shifts": "The blank only adds HfO₂ to HfO₂, which should shift nothing, yet its vacuum step lies 0.41 ± 0.05 V from that of the stack with no layer, for an unknown cause. So the zero of these shifts is unsure by about that much, and those from the blank were mostly more negative than the measured ones.", "r2SCAN": {"vacuum_step_hafnia_less_silica_eV": -2.971, "slab_gap_eV": 0.494, "highest_filled_state_shares": {"Si": 0.04, "O": 0.96, "Hf": 0.0, "Tc": 0.0}, "lowest_empty_state_shares": {"Si": 0.0, "O": 0.49, "Hf": 0.03, "Tc": 0.48}, "threshold_shift_V": 1.149, "largest_force_left_eV_per_angstrom": 1.61, "dopants": {"Tc": {"effective_coordination_number": 3.88, "oxygen_bond_angstrom": 1.728, "share_of_its_oxygens_on_Si": 0.0, "share_of_its_oxygens_on_Hf": 0.4}}, "Si_O_Si_bridges": 48, "oxygens_on_one_Si": 0, "O_O_bonds": 0}, "structure_from_the_learned_potentials": {"cell_angstrom": [10.5, 10.5, 35.0], "elements": "Si Si Si O O O O O Si O O O O O O O O O Si O Si O O O Si O O O O O Si O Si O O Si Si O Si Si Si O O O Si O O O Si O O Si O Si Si O O O O O O O O Si O O O Si Si O Si Si Hf O O Hf Hf O Hf O O O O O O Hf O Hf O Hf Hf O O Hf Hf O O O O Hf O O Hf O O O O Hf Hf Hf O Hf O O O O O Hf O O O O O Hf O Hf Hf O Hf O O O Hf O Hf O O O O O Hf O O O O O O Tc O Tc Tc Tc O O O O O O Tc Tc O O O O O Tc O O Tc Tc O Tc O O O O O O O O O O O O Tc O Tc O O O O O O O O O O O", "tags": "101000110010010110110100101010110101100011110110011011010001100101011000122122212221121222221212122211121121112211112121112121221111222221211121111111111111111111111111111111111111111111111111111111", "positions_angstrom": [[4.959, 8.116, 11.193], [5.356, 6.507, 5.73], [5.49, 1.667, 9.089], [4.18, 5.397, 5.569], [1.628, 4.806, 5.498], [1.114, 8.47, 7.664], [4.589, 2.465, 10.171], [4.779, 3.943, 12.296], [8.049, 5.33, 5.942], [6.78, 2.412, 8.395], [8.709, 3.15, 11.426], [6.089, 2.103, 5.878], [2.906, 4.525, 7.794], [2.853, 2.092, 12.265], [0.042, 10.028, 5.866], [9.515, 1.128, 10.013], [4.998, 6.686, 11.986], [6.75, 5.894, 5.137], [2.944, 5.593, 9.012], [5.905, 9.231, 11.905], [1.043, 8.726, 6.072], [5.494, 7.958, 9.661], [2.514, 9.02, 5.513], [9.442, 9.755, 8.198], [0.355, 1.787, 9.352], [4.476, 9.098, 7.416], [3.394, 8.549, 11.042], [7.927, 3.803, 6.451], [1.818, 10.129, 12.303], [8.487, 1.21, 6.647], [9.676, 4.177, 10.618], [1.642, 1.254, 10.175], [0.017, 8.71, 8.822], [10.466, 5.103, 11.699], [3.513, 2.834, 5.857], [1.597, 1.162, 11.816], [9.137, 1.573, 11.534], [0.571, 7.324, 5.412], [4.574, 1.642, 6.23], [4.758, 7.742, 8.25], [4.384, 2.443, 11.799], [0.083, 1.553, 12.331], [6.131, 0.439, 9.951], [5.398, 1.307, 12.353], [0.358, 5.767, 5.851], [0.255, 3.366, 9.688], [0.881, 9.172, 10.09], [5.62, 6.753, 7.313], [9.351, 6.058, 8.377], [1.6, 5.846, 9.881], [8.853, 5.033, 9.519], [4.083, 9.208, 5.836], [4.092, 5.169, 10.07], [1.32, 5.953, 11.494], [9.804, 0.37, 7.07], [9.669, 7.404, 9.195], [4.896, 7.964, 5.111], [0.142, 5.61, 7.472], [4.504, 1.344, 7.834], [7.908, 0.614, 11.998], [2.634, 5.388, 12.25], [0.369, 1.413, 7.774], [4.37, 0.25, 5.412], [4.164, 5.312, 11.696], [9.456, 5.36, 5.116], [1.155, 7.486, 11.993], [3.315, 7.041, 8.417], [1.824, 8.82, 11.363], [6.364, 0.26, 11.566], [8.207, 6.273, 7.263], [3.06, 4.377, 6.17], [7.349, 2.369, 6.859], [8.192, 4.972, 25.743], [9.921, 5.086, 29.833], [6.424, 7.892, 29.888], [8.274, 10.13, 25.759], [1.175, 9.044, 29.457], [9.923, 10.336, 29.834], [8.172, 3.793, 29.462], [3.969, 4.048, 23.855], [1.173, 7.574, 28.066], [1.171, 5.049, 27.875], [2.922, 5.086, 29.828], [10.432, 4.773, 17.715], [0.04, 3.204, 22.564], [2.923, 1.21, 28.358], [9.954, 1.009, 26.095], [8.175, 9.043, 29.461], [6.42, 2.643, 29.889], [6.422, 1.207, 28.364], [1.172, 3.794, 29.456], [8.17, 2.322, 28.075], [2.765, 8.822, 26.03], [2.924, 6.46, 28.358], [9.97, 2.51, 24.462], [4.681, 10.299, 27.876], [8.786, 5.353, 19.987], [2.924, 7.896, 29.884], [4.678, 5.05, 27.877], [4.673, 3.793, 29.459], [9.638, 6.331, 22.849], [3.129, 3.697, 26.38], [1.981, 4.028, 22.809], [8.174, 7.573, 28.072], [6.038, 3.562, 15.257], [3.046, 6.216, 26.11], [8.172, 5.046, 27.878], [9.216, 4.634, 21.948], [5.112, 4.735, 22.306], [1.446, 4.534, 25.897], [4.675, 7.574, 28.07], [9.921, 1.207, 28.361], [2.872, 0.792, 26.216], [9.785, 6.276, 26.057], [5.285, 6.134, 23.896], [6.4, 8.292, 22.606], [8.172, 10.297, 27.879], [1.132, 10.053, 25.753], [6.422, 5.084, 29.835], [9.931, 3.732, 26.057], [6.464, 0.891, 26.257], [9.556, 0.256, 20.081], [1.171, 10.299, 27.874], [2.755, 7.437, 24.448], [9.926, 7.895, 29.884], [4.427, 10.052, 25.805], [4.676, 9.044, 29.459], [1.171, 2.322, 28.067], [9.725, 7.521, 24.41], [8.576, 2.805, 20.726], [2.953, 0.393, 18.218], [7.72, 6.534, 24.405], [6.424, 6.457, 28.362], [4.673, 2.324, 28.069], [9.922, 6.458, 28.36], [6.423, 10.334, 29.837], [2.924, 10.336, 29.827], [4.951, 6.495, 17.914], [2.921, 2.646, 29.882], [6.176, 7.431, 15.645], [4.621, 4.826, 25.737], [5.021, 1.002, 24.258], [9.923, 2.645, 29.886], [9.908, 8.987, 26.099], [10.231, 7.206, 18.731], [7.567, 6.778, 18.511], [3.958, 0.283, 15.688], [9.323, 1.814, 19.474], [2.378, 5.138, 16.673], [6.421, 2.005, 24.55], [9.293, 6.208, 17.769], [1.66, 3.942, 17.603], [2.558, 6.842, 19.558], [6.382, 4.256, 19.018], [2.633, 3.8, 18.969], [0.338, 2.511, 19.031], [1.621, 5.622, 24.108], [0.668, 0.609, 23.801], [4.993, 7.761, 16.793], [7.605, 4.183, 15.263], [8.053, 1.26, 24.302], [1.747, 2.546, 16.674], [5.348, 9.395, 17.572], [7.707, 5.429, 14.132], [0.884, 5.164, 21.302], [4.347, 0.549, 17.294], [1.46, 10.122, 21.297], [4.841, 2.154, 17.353], [2.031, 0.433, 22.623], [5.377, 1.165, 20.861], [8.693, 2.97, 14.81], [6.399, 7.762, 24.165], [8.322, 8.926, 24.092], [5.772, 0.784, 19.25], [6.5, 8.931, 25.692], [4.618, 8.311, 24.572], [8.324, 1.725, 18.117], [3.077, 10.018, 23.65], [6.259, 3.064, 23.212], [2.496, 2.056, 22.223], [4.012, 0.225, 21.286], [6.372, 5.931, 26.326], [3.302, 5.011, 21.576], [9.374, 6.997, 16.308], [1.901, 6.69, 21.085], [7.142, 4.953, 21.66], [6.937, 5.603, 19.794], [1.414, 3.014, 24.587], [0.621, 7.758, 21.123], [5.03, 2.879, 21.07], [3.5, 7.84, 16.037], [1.024, 8.428, 24.237], [8.025, 4.826, 16.905], [2.929, 7.431, 22.341], [8.56, 3.976, 23.958], [6.663, 0.717, 21.851], [6.36, 3.426, 25.7], [5.568, 6.325, 20.596]]}, "structure_after_r2SCAN": {"cell_angstrom": [10.5, 10.5, 35.0], "elements": "Si Si Si O O O O O Si O O O O O O O O O Si O Si O O O Si O O O O O Si O Si O O Si Si O Si Si Si O O O Si O O O Si O O Si O Si Si O O O O O O O O Si O O O Si Si O Si Si Hf O O Hf Hf O Hf O O O O O O Hf O Hf O Hf Hf O O Hf Hf O O O O Hf O O Hf O O O O Hf Hf Hf O Hf O O O O O Hf O O O O O Hf O Hf Hf O Hf O O O Hf O Hf O O O O O Hf O O O O O O Tc O Tc Tc Tc O O O O O O Tc Tc O O O O O Tc O O Tc Tc O Tc O O O O O O O O O O O O Tc O Tc O O O O O O O O O O O", "tags": "101000110010010110110100101010110101100011110110011011010001100101011000122122212221121222221212122211121121112211112121112121221111222221211121111111111111111111111111111111111111111111111111111111", "positions_angstrom": [[4.956, 8.103, 11.188], [5.356, 6.507, 5.73], [5.491, 1.67, 9.079], [4.18, 5.397, 5.569], [1.628, 4.806, 5.498], [1.114, 8.47, 7.664], [4.586, 2.463, 10.164], [4.779, 3.935, 12.291], [8.049, 5.33, 5.942], [6.78, 2.412, 8.395], [8.722, 3.148, 11.432], [6.089, 2.103, 5.878], [2.906, 4.525, 7.794], [2.839, 2.096, 12.25], [0.042, 10.028, 5.866], [9.51, 1.129, 10.005], [5.015, 6.67, 11.979], [6.75, 5.894, 5.137], [2.941, 5.593, 9.005], [5.88, 9.232, 11.922], [1.043, 8.726, 6.072], [5.495, 7.961, 9.663], [2.514, 9.02, 5.513], [9.442, 9.755, 8.198], [0.356, 1.783, 9.348], [4.476, 9.098, 7.416], [3.39, 8.518, 11.04], [7.927, 3.803, 6.451], [1.832, 10.114, 12.296], [8.487, 1.21, 6.647], [9.69, 4.177, 10.616], [1.635, 1.232, 10.172], [0.017, 8.71, 8.822], [10.478, 5.088, 11.714], [3.513, 2.834, 5.857], [1.593, 1.141, 11.807], [9.131, 1.564, 11.522], [0.571, 7.324, 5.412], [4.574, 1.642, 6.23], [4.758, 7.742, 8.25], [4.37, 2.441, 11.78], [0.074, 1.515, 12.326], [6.114, 0.438, 9.954], [5.372, 1.298, 12.361], [0.358, 5.767, 5.851], [0.271, 3.358, 9.703], [0.879, 9.166, 10.094], [5.62, 6.753, 7.313], [9.351, 6.058, 8.377], [1.599, 5.85, 9.881], [8.864, 5.027, 9.524], [4.083, 9.208, 5.836], [4.089, 5.163, 10.064], [1.325, 5.952, 11.489], [9.804, 0.37, 7.07], [9.67, 7.403, 9.195], [4.896, 7.964, 5.111], [0.142, 5.61, 7.472], [4.504, 1.344, 7.834], [7.887, 0.625, 11.991], [2.64, 5.385, 12.247], [0.369, 1.413, 7.774], [4.37, 0.25, 5.412], [4.166, 5.306, 11.682], [9.456, 5.36, 5.116], [1.148, 7.48, 12.002], [3.315, 7.041, 8.417], [1.823, 8.804, 11.356], [6.346, 0.258, 11.559], [8.207, 6.273, 7.263], [3.06, 4.377, 6.17], [7.349, 2.369, 6.859], [8.112, 4.932, 25.133], [9.838, 5.034, 29.215], [6.342, 7.841, 29.27], [8.204, 10.103, 25.157], [1.092, 8.992, 28.84], [9.84, 10.284, 29.216], [8.089, 3.742, 28.844], [3.88, 4.014, 23.226], [1.09, 7.523, 27.449], [1.089, 4.998, 27.257], [2.839, 5.035, 29.211], [10.76, 5.86, 17.289], [-0.119, 3.252, 21.994], [2.84, 1.159, 27.741], [9.856, 0.977, 25.47], [8.092, 8.992, 28.844], [6.337, 2.592, 29.271], [6.339, 1.156, 27.746], [1.09, 3.743, 28.839], [8.088, 2.271, 27.458], [2.697, 8.788, 25.414], [2.841, 6.409, 27.741], [9.872, 2.484, 23.84], [4.598, 10.248, 27.258], [8.635, 5.629, 19.467], [2.841, 7.845, 29.266], [4.596, 4.999, 27.259], [4.59, 3.742, 28.841], [9.575, 6.31, 22.297], [3.052, 3.641, 25.768], [1.831, 4.026, 22.178], [8.091, 7.522, 27.455], [6.11, 4.035, 15.005], [2.972, 6.169, 25.488], [8.089, 4.995, 27.261], [9.044, 4.684, 21.329], [4.989, 4.754, 21.629], [1.376, 4.472, 25.282], [4.593, 7.523, 27.453], [9.838, 1.156, 27.744], [2.799, 0.766, 25.591], [9.665, 6.258, 25.448], [5.146, 6.128, 23.317], [6.3, 8.269, 22.035], [8.089, 10.246, 27.261], [1.067, 10.025, 25.119], [6.34, 5.033, 29.218], [9.852, 3.703, 25.439], [6.39, 0.867, 25.622], [9.838, 0.784, 19.002], [1.088, 10.248, 27.257], [2.684, 7.394, 23.812], [9.843, 7.844, 29.267], [4.326, 10.027, 25.177], [4.594, 8.992, 28.842], [1.088, 2.271, 27.45], [9.666, 7.504, 23.821], [8.586, 2.99, 19.987], [2.515, 0.613, 17.543], [7.605, 6.489, 23.767], [6.342, 6.406, 27.745], [4.591, 2.273, 27.452], [9.839, 6.407, 27.743], [6.341, 10.282, 29.22], [2.842, 10.285, 29.21], [4.426, 6.917, 16.846], [2.838, 2.595, 29.265], [6.252, 7.577, 14.904], [4.528, 4.779, 25.109], [5.042, 0.878, 23.585], [9.84, 2.594, 29.268], [9.828, 8.972, 25.488], [9.405, 7.969, 18.375], [7.124, 6.983, 17.98], [2.593, 0.485, 14.853], [9.306, 2.284, 18.554], [2.292, 5.499, 15.72], [6.357, 1.975, 23.902], [9.206, 6.779, 17.194], [1.559, 4.367, 16.708], [2.504, 6.874, 18.969], [6.359, 4.381, 18.401], [2.72, 3.941, 17.861], [0.077, 3.329, 18.019], [1.526, 5.59, 23.514], [0.505, 0.576, 23.13], [4.76, 7.96, 15.568], [7.741, 4.439, 14.899], [7.96, 1.197, 23.645], [1.232, 3.051, 15.694], [4.734, 9.713, 16.203], [7.973, 5.487, 13.61], [0.748, 5.13, 20.644], [3.533, 0.66, 16.222], [1.367, 10.04, 20.68], [4.288, 2.147, 16.123], [1.898, 0.424, 21.969], [5.186, 1.228, 20.118], [8.666, 3.058, 14.625], [6.314, 7.732, 23.601], [8.2, 8.883, 23.514], [5.376, 0.97, 18.468], [6.402, 8.863, 25.124], [4.521, 8.361, 23.87], [8.142, 2.098, 17.359], [2.93, 10.105, 23.093], [6.125, 2.995, 22.57], [2.239, 2.051, 21.489], [3.883, 0.269, 20.716], [6.288, 5.886, 25.698], [3.132, 5.041, 20.971], [9.241, 7.641, 15.777], [1.767, 6.674, 20.451], [6.996, 4.981, 21.141], [6.807, 5.769, 19.203], [1.324, 2.966, 23.96], [0.46, 7.713, 20.431], [4.849, 2.94, 20.454], [3.555, 7.854, 14.431], [0.95, 8.403, 23.648], [8.27, 5.218, 16.497], [2.765, 7.453, 21.734], [8.38, 3.891, 23.393], [6.582, 0.761, 20.93], [6.231, 3.361, 25.075], [5.352, 6.284, 20.068]]}, "run_times": ["melt and quench of 2 cells with the learned potential PET-MAD, 64 runs (198 atoms): 2,517 to 8,341 s each on 4 vCPUs (AMD EPYC, Intel Xeon).", "r²SCAN relaxation, 91 runs (198 atoms): 390 to 1,770 s each on 16 vCPUs (AMD EPYC, Intel Xeon).", "HSE06 single point (198 atoms): 1,706 s on 16 vCPUs (AMD EPYC).", "r²SCAN relaxation, 2 runs (198 atoms): 1,779 to 1,845 s each on 16 vCPUs (AMD EPYC, Intel Xeon)."]}